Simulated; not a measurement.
{"material": "amorphous SiO₂/largely crystalline HfO₂ with an oxide layer of 50% B and 50% Ba, at 10.9×10¹⁴ cations/cm²", "family": "thinner and thicker dipole layers between amorphous silica and largely crystalline hafnia", "design": {"dopant": "B", "codopant": "Ba", "share": 50, "cations": 12}, "added_cations_1e14_per_cm2": {"B": 5.44, "Ba": 5.44}, "method": "Learned potentials made this structure. NEP89 quenched the two films, and PET-MAD relaxed them, and then, with every mass set to 25 u, melted the middle of the stack at 5000 K, held it at 3200 K for 4.5 ps, cooled it to 1400 K in 9 ps and then to 100 K, and relaxed it. r²SCAN at 500 eV (PAW, Γ point, dipole correction) then relaxed it for up to 12 steps, towards 0.12 eV/Å. Atoms tagged 0 stayed where the potentials put them, and those tagged 2 moved as one body. The undoped stacks' and crystalline oxides' values were calculated beforehand in the DFT code, with the same PAW files. A threshold shift is the vacuum step of a blank, which is the same stack with a layer of HfO₂, less this stack's. The blank's layer has as many cations as this one. What HSE06 adds to the blank is taken from a blank with eight. No cell was tested for whether bonds still join the silica to the hafnia.", "check_against_measurements": "At this dose the method failed its check. With La, Al and Y, mean shifts from the blank were 0.37 V off, where predicting no shift gives 0.29, though the three came out in the measured order. From the stack with no layer, which wasn't the check's zero, they were 0.20 V off. The measured values were interpolated or scaled from other doses, and the other elements and quantities are unchecked at this one. No measured shift was compared for B. No measured shift was compared for Ba.", "limits": "There is no silicon channel, gate metal or fixed charge, and the layer was put at the interface by hand. The potentials have no explicit long-range electrostatics. PET-MAD's energies favour large dipoles more than r²SCAN's do, so it probably exaggerates differences between layers. The slab's free faces can set its gap. The melt's height is fixed by an assumed volume for each oxide, which the added thickness mostly repeats.", "note": "This is one small glass. Its step scatters from glass to glass by 0.6 to 1.2 V, depending on the layer, so only the mean of many is a prediction. A state's shares are as the DFT code divides it among the atoms, and another division would give other shares.", "zero_of_the_shifts": "The blank only adds HfO₂ to HfO₂, which should shift nothing, yet its vacuum step lies 0.41 ± 0.05 V from that of the stack with no layer, for an unknown cause. So the zero of these shifts is unsure by about that much, and those from the blank were mostly more negative than the measured ones.", "threshold_shift_of_all_cells_V": {"mean": -1.171, "standard_error": 0.091, "cells": 126, "mean_from_the_stack_with_no_layer": -0.758}, "r2SCAN": {"vacuum_step_hafnia_less_silica_eV": -1.119, "slab_gap_eV": 3.802, "highest_filled_state_shares": {"Si": 0.0, "O": 0.93, "Hf": 0.02, "B": 0.01, "Ba": 0.04}, "lowest_empty_state_shares": {"Si": 0.0, "O": 0.43, "Hf": 0.57, "B": 0.0, "Ba": 0.0}, "threshold_shift_V": -0.724, "largest_force_left_eV_per_angstrom": 0.099, "dopants": {"B": {"effective_coordination_number": 2.94, "oxygen_bond_angstrom": 1.368, "share_of_its_oxygens_on_Si": 0.33, "share_of_its_oxygens_on_Hf": 0.5}, "Ba": {"effective_coordination_number": 6.47, "oxygen_bond_angstrom": 2.786, "share_of_its_oxygens_on_Si": 0.52, "share_of_its_oxygens_on_Hf": 0.45}}, "Si_O_Si_bridges": 44, "oxygens_on_one_Si": 10, "O_O_bonds": 0}, "structure_from_the_learned_potentials": {"cell_angstrom": [10.5, 10.5, 31.0], "elements": "Si O O O O Si O Si O O O O O O O O Si O O O O Si Si O Si Si Si Si O O O O O O O O O Si O O O Si Si O O O Si O Si Si Si Si O O Si O O O O O O O Si Si O O Si Si O Si O O Hf O O O Hf O O Hf O Hf Hf Hf O O O Hf Hf Hf O O O O O O O O O O O Hf O Hf Hf O O O Hf Hf O Hf O Hf O O O O O Hf Hf O O O O O Hf O O O O Hf Hf O Hf O O O O O O O Hf Hf B O O O O O B O O B Ba O B O O Ba B Ba B O O O O Ba O Ba Ba", "tags": "111110011001101000000000011101110111111111001001100110110110101100000001212111111121211212121212122122221121111111212222212221112212211122221222111111111111111111111111111", "positions_angstrom": [[1.517, 9.27, 11.52], [4.599, 5.409, 11.775], [10.366, 10.317, 17.693], [0.559, 7.994, 10.941], [3.929, 0.28, 10.366], [8.188, 0.898, 7.071], [1.486, 5.811, 5.422], [3.947, 0.935, 11.837], [1.425, 5.827, 12.362], [5.612, 6.841, 7.419], [10.018, 4.666, 8.682], [5.951, 3.563, 11.214], [9.186, 3.623, 11.271], [2.063, 1.444, 8.042], [9.048, 6.33, 10.938], [3.98, 1.221, 6.094], [5.26, 0.381, 6.664], [0.76, 6.857, 7.738], [5.217, 0.581, 8.265], [10.128, 4.132, 6.175], [8.543, 2.496, 7.398], [6.962, 6.324, 8.218], [1.515, 7.2, 6.332], [6.756, 0.891, 6.259], [4.861, 9.972, 9.373], [1.668, 6.839, 11.121], [9.541, 2.065, 10.895], [0.586, 2.147, 13.444], [9.312, 0.175, 6.097], [3.615, 2.535, 11.761], [6.583, 7.146, 11.153], [2.439, 4.846, 14.179], [3.102, 7.544, 6.545], [0.894, 9.413, 13.057], [10.204, 1.455, 12.251], [5.222, 0.544, 12.714], [6.238, 9.756, 10.197], [9.553, 4.26, 14.937], [1.359, 10.323, 10.283], [8.151, 1.169, 10.76], [6.518, 5.382, 9.489], [7.113, 3.224, 16.453], [1.259, 4.335, 6.136], [4.125, 8.691, 8.68], [1.779, 5.813, 9.889], [7.865, 5.227, 7.352], [2.407, 1.551, 6.412], [7.31, 5.13, 12.367], [8.871, 5.081, 12.007], [0.943, 5.465, 8.559], [9.067, 4.085, 7.431], [7.769, 10.264, 9.988], [1.24, 3.444, 12.696], [0.387, 9.993, 7.962], [8.005, 7.526, 10.384], [10.0, 2.734, 14.516], [1.448, 0.438, 5.716], [1.502, 1.06, 14.201], [4.884, 3.618, 13.755], [7.754, 7.709, 8.65], [10.414, 1.783, 9.562], [8.077, 10.421, 8.416], [6.184, 5.37, 11.116], [4.644, 3.752, 12.15], [0.643, 8.482, 5.779], [5.111, 9.277, 6.34], [0.287, 9.986, 6.338], [4.492, 8.036, 7.223], [2.027, 2.975, 5.678], [0.948, 0.635, 8.963], [1.867, 4.512, 7.639], [9.592, 5.148, 13.511], [8.424, 9.794, 24.039], [0.935, 1.792, 18.58], [4.543, 9.787, 25.525], [3.38, 6.341, 21.932], [2.016, 1.931, 20.5], [9.963, 4.124, 18.958], [8.023, 7.868, 16.482], [2.507, 5.696, 20.203], [5.62, 3.812, 16.485], [8.164, 8.026, 21.256], [0.589, 1.033, 25.136], [3.909, 7.502, 17.412], [7.309, 1.045, 23.756], [9.258, 1.076, 19.392], [0.825, 0.205, 21.137], [5.841, 1.04, 25.15], [3.992, 4.362, 15.464], [3.181, 6.278, 24.045], [3.403, 2.721, 21.852], [1.734, 9.78, 25.564], [6.149, 7.247, 21.309], [4.543, 6.282, 25.527], [0.733, 5.656, 21.01], [1.736, 6.278, 25.564], [3.095, 9.562, 22.013], [6.989, 6.294, 25.578], [1.738, 2.779, 25.563], [2.244, 7.916, 20.234], [4.593, 4.538, 23.562], [0.592, 8.031, 25.14], [4.59, 1.035, 23.564], [0.59, 4.531, 25.139], [1.244, 3.961, 17.788], [2.334, 3.731, 19.579], [4.546, 2.79, 25.519], [7.975, 4.108, 15.323], [9.446, 1.162, 21.384], [4.282, 8.107, 21.245], [5.362, 4.462, 20.466], [5.354, 3.038, 21.697], [2.185, 8.294, 17.082], [9.662, 4.522, 21.314], [9.836, 1.045, 23.552], [5.602, 1.469, 20.55], [9.841, 8.039, 23.557], [4.594, 8.03, 23.567], [9.794, 9.794, 25.51], [5.84, 4.54, 25.152], [8.427, 6.294, 24.045], [1.897, 5.791, 18.194], [7.312, 8.042, 23.759], [6.989, 2.792, 25.572], [6.986, 9.792, 25.569], [8.368, 9.953, 21.91], [6.312, 6.088, 19.683], [7.749, 7.635, 19.37], [2.063, 1.03, 23.748], [9.795, 6.289, 25.518], [0.316, 2.763, 21.356], [8.425, 2.795, 24.041], [3.179, 9.781, 24.046], [10.047, 8.274, 20.633], [1.167, 8.767, 21.621], [3.496, 0.812, 19.642], [9.838, 4.542, 23.556], [2.067, 8.029, 23.755], [7.311, 4.547, 23.761], [2.063, 4.53, 23.75], [6.299, 6.347, 17.548], [9.797, 2.79, 25.512], [5.842, 8.038, 25.154], [3.179, 2.782, 24.041], [1.725, 4.667, 13.074], [7.133, 1.682, 16.046], [2.792, 9.515, 14.548], [2.794, 8.021, 11.551], [2.672, 3.329, 16.556], [4.986, 9.035, 17.07], [1.984, 10.246, 13.68], [8.601, 6.2, 21.972], [3.993, 6.333, 15.779], [8.611, 4.112, 18.81], [4.905, 8.466, 13.178], [7.995, 4.79, 19.837], [10.341, 0.86, 18.517], [2.675, 0.029, 12.364], [8.287, 2.808, 21.89], [2.635, 0.312, 16.832], [7.164, 7.138, 17.026], [1.394, 7.316, 14.786], [4.728, 0.454, 20.151], [5.16, 9.659, 20.175], [7.912, 3.476, 17.85], [10.497, 4.806, 16.122], [4.363, 6.804, 19.374], [10.422, 7.721, 18.232], [8.546, 9.028, 10.719], [7.147, 2.072, 13.376], [7.158, 10.287, 17.855]]}, "structure_after_r2SCAN": {"cell_angstrom": [10.5, 10.5, 31.0], "elements": "Si O O O O Si O Si O O O O O O O O Si O O O O Si Si O Si Si Si Si O O O O O O O O O Si O O O Si Si O O O Si O Si Si Si Si O O Si O O O O O O O Si Si O O Si Si O Si O O Hf O O O Hf O O Hf O Hf Hf Hf O O O Hf Hf Hf O O O O O O O O O O O Hf O Hf Hf O O O Hf Hf O Hf O Hf O O O O O Hf Hf O O O O O Hf O O O O Hf Hf O Hf O O O O O O O Hf Hf B O O O O O B O O B Ba O B O O Ba B Ba B O O O O Ba O Ba Ba", "tags": "111110011001101000000000011101110111111111001001100110110110101100000001212111111121211212121212122122221121111111212222212221112212211122221222111111111111111111111111111", "positions_angstrom": [[1.496, 9.309, 11.508], [4.537, 5.436, 11.688], [10.293, 10.667, 17.584], [0.534, 8.059, 10.875], [3.93, 0.275, 10.371], [8.188, 0.898, 7.071], [1.486, 5.811, 5.422], [3.912, 0.974, 11.82], [1.264, 5.896, 12.294], [5.612, 6.841, 7.419], [10.018, 4.666, 8.682], [5.903, 3.581, 11.197], [9.143, 3.656, 11.216], [2.063, 1.444, 8.042], [9.017, 6.362, 10.898], [3.98, 1.221, 6.094], [5.26, 0.381, 6.664], [0.76, 6.857, 7.738], [5.217, 0.581, 8.265], [10.128, 4.132, 6.175], [8.543, 2.496, 7.398], [6.962, 6.324, 8.218], [1.515, 7.2, 6.332], [6.756, 0.891, 6.259], [4.861, 9.972, 9.373], [1.626, 6.896, 11.084], [9.508, 2.096, 10.858], [0.514, 2.238, 13.422], [9.312, 0.175, 6.097], [3.554, 2.568, 11.699], [6.548, 7.164, 11.126], [2.364, 5.047, 14.109], [3.102, 7.544, 6.545], [0.824, 9.486, 13.015], [10.168, 1.524, 12.226], [5.17, 0.624, 12.737], [6.234, 9.764, 10.196], [9.48, 4.376, 14.865], [1.378, 10.356, 10.273], [8.121, 1.2, 10.734], [6.501, 5.382, 9.473], [7.015, 3.467, 16.395], [1.259, 4.335, 6.136], [4.125, 8.691, 8.68], [1.79, 5.85, 9.871], [7.865, 5.227, 7.352], [2.407, 1.551, 6.412], [7.266, 5.146, 12.326], [8.823, 5.113, 11.945], [0.943, 5.465, 8.559], [9.067, 4.085, 7.431], [7.757, 10.282, 9.986], [1.206, 3.526, 12.708], [0.387, 9.993, 7.962], [7.97, 7.554, 10.372], [9.919, 2.834, 14.484], [1.448, 0.438, 5.716], [1.423, 1.14, 14.168], [4.768, 3.713, 13.707], [7.754, 7.709, 8.65], [10.398, 1.783, 9.541], [8.077, 10.421, 8.416], [6.138, 5.403, 11.086], [4.571, 3.793, 12.089], [0.643, 8.482, 5.779], [5.111, 9.277, 6.34], [0.287, 9.986, 6.338], [4.492, 8.036, 7.223], [2.027, 2.975, 5.678], [0.948, 0.635, 8.963], [1.867, 4.512, 7.639], [9.542, 5.219, 13.435], [8.318, 10.269, 23.87], [0.851, 2.155, 18.46], [4.438, 10.262, 25.356], [3.253, 6.806, 21.769], [1.922, 2.323, 20.41], [9.869, 4.495, 18.819], [8.047, 8.081, 16.339], [2.433, 6.078, 20.037], [5.547, 4.108, 16.424], [8.049, 8.491, 21.106], [0.484, 1.508, 24.966], [3.846, 7.798, 17.229], [7.203, 1.52, 23.586], [9.161, 1.462, 19.239], [0.7, 0.628, 21.014], [5.735, 1.515, 24.98], [3.928, 4.591, 15.373], [3.076, 6.753, 23.875], [3.319, 3.151, 21.706], [1.629, 10.255, 25.394], [6.032, 7.691, 21.161], [4.438, 6.757, 25.357], [0.625, 6.099, 20.792], [1.63, 6.753, 25.394], [2.991, 10.022, 21.834], [6.883, 6.769, 25.408], [1.633, 3.254, 25.393], [2.139, 8.339, 20.069], [4.488, 5.013, 23.392], [0.486, 8.506, 24.971], [4.484, 1.51, 23.394], [0.485, 5.006, 24.97], [1.171, 4.256, 17.686], [2.247, 4.108, 19.48], [4.441, 3.265, 25.349], [7.904, 4.283, 15.244], [9.334, 1.609, 21.225], [4.169, 8.556, 21.072], [5.267, 4.877, 20.358], [5.283, 3.431, 21.567], [2.12, 8.591, 16.992], [9.56, 4.972, 21.141], [9.731, 1.52, 23.383], [5.491, 1.893, 20.386], [9.735, 8.514, 23.387], [4.488, 8.505, 23.398], [9.688, 10.269, 25.341], [5.734, 5.015, 24.982], [8.321, 6.769, 23.875], [1.83, 6.113, 18.029], [7.206, 8.517, 23.59], [6.884, 3.267, 25.402], [6.88, 10.267, 25.399], [8.234, 10.421, 21.745], [6.214, 6.495, 19.574], [7.631, 8.085, 19.221], [1.957, 1.506, 23.578], [9.689, 6.764, 25.348], [0.203, 3.198, 21.202], [8.319, 3.27, 23.871], [3.074, 10.256, 23.877], [9.932, 8.738, 20.49], [1.067, 9.181, 21.466], [3.386, 1.234, 19.485], [9.732, 5.017, 23.386], [1.961, 8.504, 23.585], [7.206, 5.022, 23.591], [1.957, 5.005, 23.58], [6.272, 6.645, 17.43], [9.691, 3.265, 25.343], [5.737, 8.513, 24.984], [3.074, 3.257, 23.872], [1.633, 4.784, 13.034], [6.995, 1.92, 16.006], [2.705, 9.604, 14.523], [2.75, 8.053, 11.573], [2.616, 3.598, 16.479], [4.937, 9.304, 16.823], [1.909, 10.323, 13.646], [8.49, 6.656, 21.792], [3.933, 6.594, 15.611], [8.517, 4.464, 18.674], [4.793, 8.541, 13.338], [7.905, 5.224, 19.65], [10.252, 1.227, 18.388], [2.63, 0.084, 12.347], [8.159, 3.267, 21.715], [2.556, 0.611, 16.73], [7.164, 7.392, 16.896], [1.234, 7.434, 14.765], [4.621, 0.884, 19.971], [5.065, 10.087, 19.964], [7.82, 3.74, 17.78], [10.428, 4.974, 16.013], [4.27, 7.19, 19.214], [10.373, 8.068, 18.15], [8.526, 9.048, 10.722], [7.097, 2.177, 13.342], [7.086, 10.548, 17.791]]}, "run_times": ["melt and quench of 2 cells with the learned potential PET-MAD, 64 runs (171 atoms): 2,115 to 7,243 s each on 4 vCPUs (AMD EPYC, Intel Xeon).", "r²SCAN relaxation, 126 runs (171 atoms): 145 to 894 s each on 16 vCPUs (AMD EPYC, Intel Xeon).", "HSE06 single point, 4 runs (171 atoms): 556 to 896 s each on 16 vCPUs (AMD EPYC, Intel Xeon)."]}